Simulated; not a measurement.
{"formula": "Sr3AsN", "space_group": "Pm-3m", "property": "spin–orbit splittings at the band edges", "method": {"name": "r²SCAN with spin–orbit coupling", "program": "dft", "known_error": "In our tests on 11 semiconductors with no atom heavier than tellurium, r²SCAN's split-off energies were typically 5% under the measured ones (in Carrier and Wei, arXiv:cond-mat/0403409), while its gaps are usually too narrow, and its spin splittings have had only one test against measurement (Sakano et al., arXiv:1205.3005)."}, "notes": ["The bands, and so the gap, were made self-consistent with spin–orbit coupling, with no atom moved.", "The crystal has an inversion, which with time reversal keeps every level twofold, so no band's spins are split."], "caution": "The crystal's structure or ground state is in some doubt; see the notes after the results.", "values": {"r²SCAN_gap_without_the_coupling_eV": 0.77, "r²SCAN_gap_with_the_coupling_eV": 0.76, "valence_top_at": "Γ", "conduction_bottom_at": "Γ", "valence_split_off_energy_eV": 0.026, "valence_spin_splitting_meV": 0, "valence_spin_splitting_coefficient_α_eV_Å": 0, "conduction_spin_splitting_meV": 0, "conduction_spin_splitting_coefficient_α_eV_Å": 0}, "structure": {"cell": {"a": 5.065}, "sites": [["Sr", "3c", 0, 0.5, 0.5], ["As", "1a", 0, 0, 0], ["N", "1b", 0.5, 0.5, 0.5]], "relaxed_in": "r²SCAN+rVV10", "starting_structure": "a calculated one from the Materials Project"}, "ground_state": {"method": "r²SCAN+rVV10", "program": "dft", "energy_above_hull_meV_per_atom": 27, "magnetic_order": "none"}, "notes_on_the_results": {"notes": ["Without the coupling, the valence edge at Γ is a threefold level. With it, the edge there is fourfold, counting spins, and a twofold level lies 26 meV lower, which is the split-off energy.", "Without the coupling, the conduction edge isn't a threefold level that lies clear of the other bands, so it gets no split-off energy.", "The remaining notes are on the crystal's structure and ground state.", "The crystal lies 27 meV per atom above another structure of this formula, one built by analogy with a form of Ca₃AsN, in space group Pnma.", "At its size, the gap in r²SCAN+rVV10 is typically 20 to 40% too narrow, by our tests, and can be under half the real one."]}, "run_times": {"this_property": ["r²SCAN single point, 2 runs (5 atoms): 5 s (5×5×5 k-mesh) and 6 s (500 k-points) on 4 vCPUs (AMD EPYC).", "r²SCAN single point with band energies, 2 runs (5 atoms, 256 k-points): 5 s (bands at 2 k-points) and 8 s (bands at 44 k-points) on 4 vCPUs (AMD EPYC).", "r²SCAN+SOC single point with band energies (5 atoms, 108 k-points, with a search for the band edges over many further k-points): 6 s on 16 vCPUs (AMD EPYC).", "Together these used 3.2 vCPU-minutes."]}}